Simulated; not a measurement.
{"formula": "SrCrCoP2", "space_group": "I-4m2", "property": "magnetic moments under pressure", "method": {"name": "r²SCAN, from cells of slightly less and more volume with the shape and atoms relaxed, at 0 K", "program": "dft", "known_error": "In our tests of r²SCAN on three strongly magnetic metals, the net moment's fall with pressure was within 12% of the measured one in two of them, but three times too small in YFe₂, and in 29 crystals whose d ln m/d ln V was 1 or more, another meta-GGA found no magnetic order in half, and typically differed by a factor of two in the rest."}, "notes": ["The remaining notes are on the crystal's structure and ground state.", "r²SCAN can give a metal moments that are too large, or that the real one lacks, and can choose the wrong order."], "caution": "The crystal's structure or ground state is in some doubt; see the notes after the results.", "values": {"log_moment_slope_with_log_volume": 2.2, "hydrostatic_bulk_modulus_GPa": 66.4}, "structure": {"cell": {"a": 3.877, "c": 11.736}, "sites": [["Sr", "2a", 0, 0, 0], ["Cr", "2c", 0, 0.5, 0.25], ["Co", "2d", 0, 0.5, 0.75], ["P", "4e", 0, 0, 0.352]], "relaxed_in": "r²SCAN", "starting_structure": "a calculated one from the Alexandria database"}, "ground_state": {"method": "r²SCAN", "program": "dft", "energy_above_hull_meV_per_atom": 0, "magnetic_order": "antiferromagnetic", "kind_of_order_is_decided_in_this_method": false}, "notes_on_the_results": {"notes": ["With 2% less and more volume (steps of 0.02 in ln V), and the shape and atoms relaxed, in the same magnetic order, the pressure changes by +1.40 and −1.26 GPa, which is a bulk modulus of 66.4 GPa. Each 1% of volume changes a by 0.26% and c by 0.49%.", "The integral of the spin density's size, which is 0.82 μB per atom, changes by −4.42% when squeezed and by +4.36% when stretched, so d ln m/d ln V is 2.20.", "The remaining notes are on the crystal's structure and ground state.", "The magnetic order is undecided, since the lowest states are too close to rank with confidence."]}, "run_times": {"this_property": ["r²SCAN relaxation in a fixed cell, 7 runs (10 atoms, 486 k-points, spin-polarised): from 10 s (1 step) to 29 s (3 steps) on 16 vCPUs (AMD EPYC), summing to 1.9 min."]}}